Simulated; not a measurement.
{"formula": "Sr2CaInN", "space_group": "P4/mmm", "property": "optical response and colour of a metal", "method": {"name": "r²SCAN+rVV10", "program": "dft", "known_error": "In our tests on 21 metals, its reflectance near 633 nm missed the measured one by 4 percentage points in the median, but by 19 to 28 in copper, TiN and AuAl₂, and in an earlier test by 38 in VN."}, "notes": ["The spectrum is that of independent particles, without local fields or spin–orbit coupling. The free electrons' damping isn't calculated, but taken as 0.1 eV. The transitions between bands are smeared by 0.1 eV, and their lifetimes, which would smooth peaks and dips, are left out.", "A reflectance is a flat surface's at normal incidence, and the colour is that of its mirror reflection in daylight. They and ε are means over polarisations. The film is free-standing and has that mean ε, and the sunlight is AM1.5G. The sphere is far smaller than the wavelength, and a value for a range is a mean over photon energy. The dip is the lowest clear local minimum from 390 to 750 nm, and its place is only rough.", "These are the figures of the magnetic order that is given, and can change much with that order. The plasma energy and colour can be far off if the moments are false.", "The lowest plasmon is taken as the first energy at which ε₁ rises through zero with an ε₂ under 2, or under 5 if that zero is sharp. The strongest peak of energy loss can lie far higher.", "The remaining notes are on the crystal's structure and ground state.", "r²SCAN+rVV10 can give a metal moments that are too large, or that the real one lacks, and can choose the wrong order."], "structure": {"cell": {"a": 5.301, "c": 4.85}, "sites": [["Sr", "2e", 0, 0.5, 0.5], ["Ca", "1a", 0, 0, 0], ["In", "1c", 0.5, 0.5, 0], ["N", "1b", 0, 0, 0.5]], "relaxed_in": "r²SCAN+rVV10", "starting_structure": "a calculated one from the Alexandria database"}, "values": {"unscreened_plasma_energy_of_free_electrons_eV": 1.92, "least_unscreened_plasma_energy_over_polarisations_eV": 0.77, "polarisation_of_plasmon_and_onset": "across c", "lowest_plasmon_eV": 6.72, "interband_onset_eV": null, "reflectance_percent": {"450 nm": 29, "550 nm": 27, "633 nm": 26, "650 nm": 26}, "permittivity_at_633_nm": {"ε1": 3.9, "ε2": 5.5}, "dip_in_reflectance": {"wavelength_nm": 650, "reflectance_percent": 26}, "interband_ε2": {"0.5 eV": 20, "0.75 eV": 11, "1 eV": 9.8, "1.25 eV": 13, "1.5 eV": 8.7, "2 eV": 5.6, "3 eV": 8.6, "5 eV": 5.0}, "colour_CIELAB": {"L*": 59, "a*": 0, "b*": -2, "C*": 2}, "sunlight_absorbed_by_an_opaque_piece_percent": 65, "daylight_through_a_10_nm_film_percent": 55, "width_of_hyperbolic_range_eV": 0.0, "absorption_of_a_small_sphere_in_water_um2_per_um3": {"400 to 700 nm": 16, "700 to 1350 nm": 11}, "mean_interband_ε2_from_800_to_2500_nm": 12}, "ground_state": {"method": "r²SCAN+rVV10", "program": "dft", "energy_above_hull_meV_per_atom": 61, "magnetic_order": "antiferromagnetic"}, "notes_on_the_results": {"notes": ["The free electrons' plasma energy is 1.92 eV (2.3 across c and 0.8 along c). The plasmon is given for light polarised across c, where the crystal conducts best. That polarisation's ε₁ first rises through zero at 0.97 eV, but with an ε₂ of 6.9 that is too damped to count as a plasmon. The lowest zero that is sharp, or has little loss, is the plasmon at 6.72 eV. By axis, the lowest plasmons are: 6.72 eV (a zero at 0.97 eV is too damped) across c and 4.76 eV (a zero at 1.74 eV is too damped) along c.", "Up to 8 eV, the mean ε₂ of the transitions between bands has local peaks of 13 at 1.2 eV, 8.7 at 3.0 eV and 3.3 at 7.6 eV. For light polarised across c, the ε₂ of the transitions between bands is already over 1 at 0.3 eV, the lowest energy that is looked at, so no onset is given. A clear window, in which it stays under 1 just above the plasmon, is looked for only where the plasmon lies under 5 eV.", "At 633 nm, depending on the polarisation, it reflects 25% across c and 29% along c, a contrast of 3 points by the unrounded values.", "Between 0.5 and 5 eV, a small sphere of it in water absorbs with its most prominent peak at 0.93 eV, where its cross-section for each volume is 9.0 μm² per μm³ and ε is −0.94 + 7.3i for the polarisation that absorbs most. By 5 eV that cross-section has risen further, to 72. The sphere's plasmon needs ε₁ near −3.5 and a small ε₂.", "From 0.3 eV, the lowest energy that is looked at, to 0.96 eV, ε₁ is negative for one polarisation and positive for another, and that is the widest of several such stretches. But to count as hyperbolic it has to be larger in size than ε₂ in both, and no such range is 0.05 eV wide. Within that stretch it comes nearest at 0.64 eV, where ε is −12 + 14i across c and 17 + 17i along c."]}, "run_times": {"this_property": ["r²SCAN+rVV10 single point with independent-particle optics (10 atoms, 384 k-points, 192-point k-mesh for the optics, 154 bands, k·p interpolation between the k-points, spin-polarised): 57 s on 16 vCPUs (AMD EPYC)."]}}